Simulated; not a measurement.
{"formula": "Zr5FePt2", "space_group": "Pbam", "property": "plasma frequency and Fermi velocity", "method": {"name": "r²SCAN", "program": "The DFT code and BoltzTraP2 26.3.1", "known_error": "In our tests on 28 metals, its plasma frequencies missed the measured ones by 13% in the median and were mostly too high, most of all in the magnets Fe and FeSn, at 1.7 and 2.6 times the measured."}, "notes": ["BoltzTraP2 interpolated the bands from 2016 irreducible k-points. The sums over the Fermi surface are at 300 K, without spin–orbit coupling. The plasma frequency is Drude's, unscreened. All electrons are taken to have one mean free path λ, which isn't calculated. Correlations that make electrons heavier are left out.", "The remaining notes are on the crystal's structure and ground state.", "r²SCAN puts the magnetic metals Cr, Fe and Co too low in energy beside many of their compounds, so one that has been made can seem unstable, most of all where that element is among its competing phases."], "structure": {"cell": {"a": 7.293, "b": 10.25, "c": 4.231}, "sites": [["Zr", "2a", 0, 0, 0], ["Zr", "4g", 0.1441, 0.2999, 0], ["Zr", "4h", 0.1806, 0.5824, 0.5], ["Fe", "2c", 0, 0.5, 0], ["Pt", "4h", 0.064, 0.8368, 0.5]], "relaxed_in": "r²SCAN", "starting_structure": "a calculated one from the Alexandria database"}, "values": {"plasma_frequency_eV": 2.62, "rms_fermi_velocity_1e5_m_per_s": 2.31, "resistivity_times_mean_free_path_1e-16_ohm_m2": 18.1, "lowest_plasma_frequency_eV": 2.33, "highest_plasma_frequency_eV": 3.07, "resistivity_times_mean_free_path_along_best_axis_1e-16_ohm_m2": 14.0, "resistivity_times_mean_free_path_along_worst_axis_1e-16_ohm_m2": 22.0}, "ground_state": {"method": "r²SCAN", "program": "dft", "energy_above_hull_meV_per_atom": 80, "magnetic_order": "none"}, "notes_on_the_results": {"notes": ["The plasma frequency is 3.07 eV along c, 2.40 along b and 2.33 along a, with a root mean square of 2.62. On their own k-mesh, these sums have 0.97 states per eV and atom at the Fermi level.", "The resistivity times λ is 14.0 × 10⁻¹⁶ Ω m² along c, 20.4 along b and 22.0 along a, with a harmonic mean of 18.1."]}, "run_times": {"this_property": ["r²SCAN single point with band energies, 11 runs (16 atoms, 144 k-points): from 10 s (bands at 54 k-points) to 69 s (bands at 672 k-points) on 16 vCPUs, summing to 6.2 min.", "BoltzTraP2, band interpolation and Boltzmann transport, 5 runs (16 atoms, 12 bands): from 3 s (54 irreducible k-points) to 24 s (2,016 irreducible k-points) on 4 vCPUs (Intel Xeon), summing to 41 s.", "Together these used 1.7 vCPU-hours."]}}